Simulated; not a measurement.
{"formula": "Ta2CoAs", "space_group": "P2_1/m", "property": "magnetic ground state among collinear orders", "method": {"name": "r²SCAN", "program": "dft", "known_error": "On metals of V to Ni other than oxides and halides in our tests, it told rightly whether a magnet has a net moment or is an antiferromagnet in 82 of 96, made strong magnets' net moments 14% too large on average, and gave moments to 13 of 22 that have no magnetic order. Its competing phases and elements may have used any of our builds. Put on one zero, their energies agreed within 0.13 meV per atom in nine of ten, but about one magnetic run in fifty ended in another state."}, "notes": ["The moments are spins alone, and a site's is that within a sphere whose radius is about 0.4 of its atom's shortest bond.", "A label such as Ta2 counts that element's sites, in the structure's order.", "The values with spin–orbit coupling rest on a further run, with no atom moved and the spins started along c. All the others leave it out.", "The polarisation is averaged over about 0.1 eV.", "Moments that are too large can reverse the polarisation's sign, as they do in iron.", "r²SCAN puts the magnetic metals Cr, Fe and Co too low in energy beside many of their compounds, so one that has been made can seem unstable, most of all where that element is among its competing phases.", "In our tests r²SCAN made most magnetic metals' net moments too large, a few by over half. A weak moment can be several times too large, and even a large one may not be real."], "caution": "Some of these results are doubtful; see the notes after them.", "values": {"magnetic_order": "ferromagnetic", "kind_of_order_is_decided_in_this_method": true, "net_moment_μB_per_formula_unit": 0.71, "magnetisation_T": 0.14, "site_moments_μB": {"Ta2": 0.03, "Co": 0.66}, "spin_polarisation_at_fermi_level_percent": 16, "with_spin_orbit": {"sizes_of_spin_moments_μB": {"Co": 0.66}, "net_spin_moment_μB_per_formula_unit": 0.7}, "without_it_on_the_same_k_points": {"sizes_of_spin_moments_μB": {"Co": 0.66}, "net_spin_moment_μB_per_formula_unit": 0.69}, "list_of_orders": [{"order": "parallel spins", "energy_meV_per_magnetic_atom": 0}, {"order": "spins opposed in none of the Co–Co pairs at 3.59 Å, all at 4.24 Å, none at 4.36 Å and none at 7.15 Å", "energy_meV_per_magnetic_atom": 5.9}, {"order": "spins opposed in none of the Co–Co pairs at 3.59 Å, none at 4.24 Å, all at 4.36 Å and all at 7.15 Å", "energy_meV_per_magnetic_atom": 6.0}, {"order": "spins opposed in none of the Co–Co pairs at 3.59 Å, all at 4.24 Å, all at 4.36 Å and all at 7.15 Å", "energy_meV_per_magnetic_atom": 19.0}, {"order": "spins opposed in all of the Co–Co pairs at 3.59 Å, half at 4.24 Å, half at 4.36 Å and none at 7.15 Å", "energy_meV_per_magnetic_atom": 20}]}, "structure": {"cell": {"a": 5.042, "b": 3.587, "c": 7.155, "beta": 109.93}, "sites": [["Ta", "2e", 0.2062, 0.25, 0.418], ["Ta", "2e", 0.7415, 0.25, 0.9352], ["Co", "2e", 0.1357, 0.25, 0.795], ["As", "2e", 0.6293, 0.25, 0.2882]], "relaxed_in": "r²SCAN", "starting_structure": "a calculated one from the Alexandria database"}, "ground_state": {"method": "r²SCAN", "program": "dft", "energy_above_hull_meV_per_atom": 47}, "notes_on_the_results": {"notes": ["By their coarse meshes of k-points, the list's energies can be several meV off.", "This is the lowest state found from 14 collinear starts. The list's distances and energies, per Co, are from rougher runs with fewer k-points, on the structure relaxed from parallel spins. With the two compared states relaxed and with the full k-points, the best other state lies 4.0 meV per Co higher. The list leaves out further states, from +20 up."]}}